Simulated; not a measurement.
{"formula": "InNbO3", "space_group": "R-3", "property": "dielectric response", "method": {"name": "r²SCAN perturbation theory, at 0 K", "program": "dft", "known_error": "In our tests against measurements, in r²SCAN, electronic permittivities over 5, in transition metals' compounds, were typically 16% too high (12 crystals), and static ones from 20 to 40 were 16% off (20, mostly measured at room temperature)."}, "notes": ["In our tests on crystals that have gaps under 1.5 eV and no Pb or Bi, the electronic permittivity was up to 40% off.", "The indices and the reflectance, at normal incidence, hold well below the gap and above the vibrations, and the polarisability is by Clausius and Mossotti's relation. A single permittivity is a mean over directions, and the single index and the reflectance follow from the mean electronic permittivity. The principal indices are listed lowest first, and the birefringence is their spread.", "Tensors have x along a and y in the plane of a and b, and a Born tensor is that of the atom at its site's listed position, with a row for each direction of the field.", "The listed frequencies are harmonic, at Γ and transverse, with each degenerate set given once. Stability away from Γ wasn't calculated.", "The remaining notes are on the crystal's structure and ground state.", "The gap of an oxide of Zn, Cd, In or tetravalent Sn in r²SCAN is often half the real one."], "caution": "Some of these results are doubtful; see the notes after them.", "values": {"static_permittivity": 23.0, "electronic_permittivity": 5.71, "ionic_permittivity": 17.3, "refractive_index": 2.39, "principal_refractive_indices": [2.276, 2.444, 2.444], "birefringence": 0.168, "reflectance_below_the_gap": 0.168, "electronic_polarisability_Å3_per_formula_unit": 12.9, "static_permittivity_tensor": [[27.6, 0, 0], [0, 27.6, 0], [0, 0, 13.9]], "electronic_permittivity_tensor": [[5.97, 0, 0], [0, 5.97, 0], [0, 0, 5.18]], "born_charges_e": [{"site": "In", "mean": 1.95, "tensor": [[1.72, -0.14, 0], [0.14, 1.72, 0], [0, 0, 2.42]]}, {"site": "Nb", "mean": 6.1, "tensor": [[7.35, 0.35, 0], [-0.35, 7.35, 0], [0, 0, 3.62]]}, {"site": "O", "mean": -2.69, "tensor": [[-3.72, -0.66, 0.84], [-0.52, -2.32, -1.14], [0.67, -1.01, -2.01]]}], "infrared_active_frequencies_cm-1": [77, 107, 223, 251, 364, 525, 536, 757], "permittivity_that_each_adds": [5.62, 1.95, 0.32, 6.35, 0.95, 0.6, 1.49, 0.04], "other_optical_frequencies_cm-1": [58, 107, 119, 183, 259, 294, 457, 487, 623, 682], "highest_polar_longitudinal_frequency_cm-1": 770}, "structure": {"cell": {"a": 5.294, "c": 21.86}, "sites": [["In", "6c", 0, 0, 0.1156], ["Nb", "6c", 0, 0, 0.3419], ["O", "18f", 0.003, 0.375, 0.95]], "relaxed_in": "r²SCAN", "starting_structure": "a calculated one from the Open Quantum Materials Database"}, "ground_state": {"method": "r²SCAN", "program": "dft", "energy_above_hull_meV_per_atom": 61, "magnetic_order": "none"}, "notes_on_the_results": {"notes": ["The k-mesh may be coarse for the vibrations. It wasn't refined further, since a small error in their forces would change the static permittivity by under 4%.", "Of the 17.3 that the ions add to the mean permittivity, 6.35 comes from the vibration at 251 cm⁻¹ (kinetic energy 72% O and 28% Nb), 5.62 from that at 77 cm⁻¹ (55% In, 26% Nb and 20% O) and 1.95 from that at 107 cm⁻¹ (55% In, 24% Nb and 21% O). The polar vibrations' mean frequency, weighted by what each adds and taken over inverse squares, is 119 cm⁻¹.", "The lowest optical vibration's kinetic energy is 99% In, and the highest one's 98% O.", "The structure's symmetry forbids piezoelectricity.", "The remaining notes are on the crystal's structure and ground state.", "The crystal's relaxation moved far from the starting structure."]}, "run_times": {"this_property": ["r²SCAN DFPT Γ-point phonons, permittivity and Born charges with their ground state (10 atoms, 81 k-points, further k-points of its own for the field's response): 44 s on 16 vCPUs (AMD EPYC)."]}}